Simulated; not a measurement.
{"formula": "Sr3Al2TaO9", "space_group": "P-3m1", "property": "electric field gradients and quadrupole couplings", "method": {"name": "r²SCAN", "program": "dft", "known_error": "In our tests on 74 crystals, none a known magnet or with a U, 83 quadrupole couplings lay typically 10% from the measured ones, but small ones can be far off, and in four salts with nearly degenerate d orbitals Fe's Mössbauer splittings were mostly 1.6 to 3 times too large."}, "notes": ["The gradients are for atoms at rest. Vzz is the tensor's principal value of largest size. A coupling is the size of eQVzz/h, for the isotope's tabulated quadrupole moment Q (Stone, IAEA, INDC(NDS)-0833, 2021). A site's number counts its element's sites in the structure's order.", "Spin–orbit coupling is left out, which can move the gradients at and beside Ta. In our tests it moved some heavy elements' by next to nothing, and Bi's in Bi₂Se₃ by over half.", "The gradients are those of the magnetic state, whose order, uneven filling of the orbitals or slight distortion can give a site a gradient or an asymmetry that the structure's symmetry forbids. Where it makes a site's atoms differ, the largest is given. An NQR line leaves out the hyperfine field of that order, which would split it.", "The remaining notes are on the crystal's structure and ground state.", "r²SCAN can give a metal moments that are too large, or that the real one lacks, and can choose the wrong order."], "caution": "Some of these results are doubtful; see the notes after them.", "values": {"sites": {"Sr1": {"Vzz_1e21_V_per_m2": 1.67, "asymmetry": 0.0, "isotope": "87Sr", "quadrupole_coupling_size_MHz": 12.3, "highest_NQR_line_MHz": 2.05}, "Sr2": {"Vzz_1e21_V_per_m2": -0.48, "asymmetry": 0.0, "isotope": "87Sr", "quadrupole_coupling_size_MHz": 3.54, "highest_NQR_line_MHz": 0.59}, "Al": {"Vzz_1e21_V_per_m2": -0.02}, "Ta": {"Vzz_1e21_V_per_m2": -2.64, "asymmetry": 0.0, "isotope": "181Ta", "quadrupole_coupling_size_MHz": 202, "highest_NQR_line_MHz": 43.4}, "O1": {"Vzz_1e21_V_per_m2": 2.06, "asymmetry": 0.84, "isotope": "17O", "quadrupole_coupling_size_MHz": 1.28, "highest_NQR_line_MHz": 0.347}, "O2": {"Vzz_1e21_V_per_m2": 1.33, "asymmetry": 0.06, "isotope": "17O", "quadrupole_coupling_size_MHz": 0.824, "highest_NQR_line_MHz": 0.247}}}, "structure": {"cell": {"a": 5.453, "c": 6.727}, "sites": [["Sr", "1a", 0, 0, 0], ["Sr", "2d", "1/3", "2/3", 0.3227], ["Al", "2d", "1/3", "2/3", 0.8384], ["Ta", "1b", 0, 0, 0.5], ["O", "3e", 0.5, 0, 0], ["O", "6i", 0.1699, 0.8301, 0.6708]], "relaxed_in": "r²SCAN", "starting_structure": "a calculated one from the Alexandria database"}, "ground_state": {"method": "r²SCAN", "program": "dft", "energy_above_hull_meV_per_atom": 37, "magnetic_order": "antiferromagnetic", "kind_of_order_is_decided_in_this_method": false}, "notes_on_the_results": {"notes": ["By Löwdin's projections, Al's p orbital along the axis of Vzz holds 0.44 electrons, and the two across it 0.44 each on average. These counts move charge from anions to cations, so they compare only between sites with like neighbours, and to about 0.03 electron. In our tests an imbalance of under 0.2 electron followed the gradient poorly.", "At Sr1, Sr2, Ta, O1 and O2, a coarser mesh of k-points may change the gradient by up to a quarter, or by 0.04 × 10²¹ V/m² where it is small.", "At Al the asymmetry comes out as 0.00, with Vzz along c, and 27Al's coupling and highest NQR line as 0.059 and 0.018 MHz. Only Vzz is given as a value, and it shows only that the gradient is near zero, since in a metal so small a one may be mostly the k-mesh's noise.", "Where the asymmetry is near 1, Vzz's sign and axis say little.", "The remaining notes are on the crystal's structure and ground state.", "The magnetic order is undecided, since the lowest states are too close to rank with confidence.", "The ground state's Fermi level lies about 0.3 eV below a gap of about 4.1 eV, with 2 holes between them for every 30 atoms. The crystal's carriers and moments are those of holes in its anions' p bands. A functional without exact exchange spreads such holes too far, and so can a hybrid on the same symmetric structure. A real crystal would probably trap them, on single anions or in bonds between two, and not be a magnetic metal."]}, "run_times": {"this_property": ["r²SCAN single point with electric field gradients, 2 runs (30 atoms, spin-polarised): 16 s (144 k-points) and 22 s (400 k-points) on 16 vCPUs (AMD EPYC).", "r²SCAN single point (30 atoms, 243 k-points, spin-polarised): 23 s on 16 vCPUs (AMD EPYC).", "Together these used 16 vCPU-minutes."]}}